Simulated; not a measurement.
{"formula": "Na2LiNpCl8", "space_group": "P2/m", "property": "band gap", "method": {"name": "HSE06, without phonons or spin–orbit coupling", "program": "dft", "known_error": "We have no test on such magnets, and in our tests on four magnetic dioxides of actinides HSE06 missed the measured gap by 0.3 eV on average."}, "notes": ["The least direct gap is taken within one spin.", "Spin–orbit coupling, which is left out, splits a partly filled f shell, and may change this gap markedly.", "Coordinates of k are in the reciprocal axes of the conventional cell.", "The remaining notes are on the crystal's structure and ground state.", "A partly filled 5f shell has several states in r²SCAN, and a calculation can end in one that is up to 0.1 eV per atom above the lowest, with another gap and another ranking of the magnetic orders.", "The ground state's moments on neptunium are the spins alone, without the orbital moments that spin–orbit coupling brings. The real moments on neptunium, and their order, may be quite different, or they may vanish.", "r²SCAN puts the filled 5f levels of neptunium too high and the empty ones too low, so the real gap may be much wider than r²SCAN's, as it was by 1.5 to 2 eV in our tests of three dioxides.", "r²SCAN+rVV10 can choose the wrong magnetic order, or give one to a crystal that really has none."], "caution": "The crystal's structure or ground state is in some doubt; see the notes after the results.", "values": {"band_gap_eV": 1.37, "gap_type": "indirect", "valence_top_at": "zone-boundary point k = (0.5, 0.5, −0.5)", "conduction_bottom_at": "zone-boundary point k = (0, 0.5, 0)", "least_direct_gap_eV": 1.44, "least_direct_gap_at": "zone-boundary point k = (0, 0.5, 0)", "band_gap_with_spin_orbit_eV": null}, "structure": {"cell": {"a": 6.021, "b": 8.124, "c": 6.394, "beta": 94.59}, "sites": [["Na", "2i", 0, 0.2199, 0], ["Li", "1g", 0.5, 0, 0.5], ["Np", "1h", 0.5, 0.5, 0.5], ["Cl", "2m", 0.2515, 0, 0.2085], ["Cl", "2n", 0.239, 0.5, 0.1662], ["Cl", "4o", 0.2683, 0.2797, 0.6513]], "relaxed_in": "r²SCAN+rVV10", "starting_structure": "a calculated one from the Alexandria database"}, "ground_state": {"method": "r²SCAN+rVV10", "program": "dft", "energy_above_hull_meV_per_atom": 86, "band_gap_eV": 0.55, "band_gap_with_spin_orbit_eV": 0.52, "magnetic_order": "ferromagnetic", "kind_of_order_is_decided_in_this_method": false}, "notes_on_the_results": {"notes": ["Both edges belong to the majority spin.", "HSE06 with spin–orbit coupling isn't set up here for magnets. The change that the coupling makes in r²SCAN+rVV10 would leave a gap of 1.35 eV, but what it does to this partly filled shell there needn't hold in HSE06.", "The remaining notes are on the crystal's structure and ground state.", "The magnetic order is undecided, since the lowest states are too close to rank with confidence.", "The gap depends on the order: in r²SCAN+rVV10 and on the same k-points, another state, with opposed spins and no net moment, has a gap that is 0.06 eV wider."]}, "run_times": {"this_property": ["HSE06 single point with band energies, 2 runs (12 atoms, 24 k-points, bands at 4 k-points, spin-polarised): 9.1 to 11 min each on 16 vCPUs (Intel Xeon).", "PBEsol+U single point, 2 runs (12 atoms, 8 k-points, spin-polarised): 9 to 70 s each on 4 vCPUs (Intel Xeon).", "PBEsol+U search for the lowest filling of the orbitals (12 atoms, 8 k-points, spin-polarised, light settings): 94 s on 4 vCPUs (Intel Xeon).", "Together these used 5.6 vCPU-hours."]}}